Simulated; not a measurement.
{"formula": "Rb2Ir3NbO12", "space_group": "C2", "property": "Bader charges", "method": {"name": "r²SCAN, with Bader's analysis of the density", "program": "our DFT code", "known_error": "In our tests on over 100 crystals, our DFT code's and VASP's mean charges of an element differed by 0.01 e in the median, and by about 0.3 e at most, in perchlorates, where our DFT code's match a calculation with all the electrons."}, "notes": ["Sites are numbered by element in the order of the structure's list, and are given only where an element's atoms differ by 0.05 e or more.", "A Bader charge is not an oxidation state: in a salt it's usually smaller, and in an alloy it also counts how the atoms share the space.", "Our own script averages the atoms' charges, and gives any maximum of the density on a bond between two like atoms of a non-metal or metalloid to those atoms.", "Electrons between the atoms, as in an electride, count as an atom's unless the density has a maximum there.", "The values leave out spin–orbit coupling.", "The remaining notes are on the crystal's structure and ground state.", "Without a U, r²SCAN can turn an insulating oxide or halide with moments into a metal.", "The magnetic orders were compared without spin–orbit coupling, which is strong on Ir, and can change which is lowest.", "r²SCAN can give a metal moments that are too large, or that the real one lacks, and can choose the wrong order."], "structure": {"cell": {"a": 12.383, "b": 7.148, "c": 7.262, "beta": 124.23}, "sites": [["Rb", "4c", 0.12, 0, 0.3614], ["Ir", "2a", 0, 0.4806, 0], ["Ir", "4c", 0.2451, 0.2301, 0.9858], ["Nb", "2b", 0, 0.5034, 0.5], ["O", "4c", 0.0654, 0.4711, 0.3097], ["O", "4c", 0.1206, 0.6753, 0.0588], ["O", "4c", 0.1235, 0.2791, 0.6846], ["O", "4c", 0.1236, 0.2863, 0.0619], ["O", "4c", 0.1294, 0.6761, 0.6922], ["O", "4c", 0.185, 0.978, 0.9493]], "relaxed_in": "r²SCAN", "starting_structure": "a calculated one from the Alexandria database"}, "values": {"mean_charges_e": {"Rb": 0.92, "Ir": 2.29, "Nb": 2.86, "O": -0.97}, "charges_of_unlike_sites_e": {"O1": -1.04, "O2": -0.89, "O3": -0.98, "O4": -0.9, "O5": -1.08, "O6": -0.89}, "mean_basin_volumes_Å3": {"Rb": 28.7, "Ir": 10.7, "Nb": 9.1, "O": 13.9}}, "ground_state": {"method": "r²SCAN", "program": "our DFT code", "energy_above_hull_meV_per_atom": 22, "magnetic_order": "antiferromagnetic"}, "notes_on_the_results": {"notes": ["The remaining notes are on the crystal's structure and ground state.", "The crystal's relaxation began in space group R-3m with 18 atoms in the primitive cell, and didn't keep that symmetry.", "Against the structure on which the magnetic orders were first compared, the lowest one's relaxation shifts atoms by up to 0.15 Å.", "Spin–orbit coupling takes the ground state's density of states at the Fermi level from 0.23 to 0.30 per eV per atom."]}, "run_times": {"this_property": ["Our DFT code, r²SCAN single point with Bader charges (36 atoms, 256 k-points, spin-polarised): 5.0 min on 16 vCPUs (Intel Xeon)."]}}